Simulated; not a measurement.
{"title": "Electromigration: the electrons' wind on Si as it jumps into a vacancy of Hf2Si", "method": "Plane-wave PAW DFT, at 570 eV with a Fermi–Dirac smearing of 0.1 eV and no spin–orbit coupling, in a cell of 96 sites at the cold lattice. r²SCAN relaxed this named jump's ends, from shaken starts, and its path, by a nudged elastic band of five images that also tried three routes to the side, and searched its start and top for lower electronic states. Other routes through the crystal weren't searched here. On a spline through that band, and with no further relaxation, 9 images (half of them by symmetry) gave self-consistent Hamiltonians on 4×4×4 k-points, which the program projected on s, p and d orbitals on 2×2×2. The highest energy is that of a parabola through the top three. The wind is from our own script, and not from that program. It sets each Hamiltonian into the infinite crystal, solves for the scattered waves at the Fermi level (broadened by 0.06 eV) to all orders, fills them as a current would with one relaxation time for all, and sums their work on the atom and its yielding neighbours. Between images it interpolates the Hamiltonians by a cubic, and takes more points of that wherever the force peaks. PBEsol, RPBE and LAK take the same path, scaled to each one's own volume of the crystal, and start from the same spin state. This is a jump in the bulk, whereas atoms in a thin line mostly move along its boundaries and faces. LAK's energies aren't given.", "our tests": "From cells of 64 sites to ones of 108 or 125, r²SCAN's K changed by 1 to 11% for the own atoms of Al, Cu and Mo, by 9 µΩ·cm (over half of a value near zero) for Rh's, and by 40% for Ni in NiAl. From about 100 sites to twice as many, it changed by 7% for that jump and by 4% for one of Al in CuAl2. Twice as many images changed it by 2% or less for Mn in Cu and Nb in Al3Nb, by 3 and 12 µΩ·cm (17% and nearly all, of values near zero) for Ir in IrAl and Rh in RhSi, and by 6 to 48% for Co in Cu, Rh, Ir, W and Co2Si, whose electronic state seems to switch on the way. A band of 11 images changed it by at most 5% in five crooked jumps, and twice the broadening raised Mo's by 11%. On unrelaxed jumps in PBEsol, a rough second route through the program's own linear response gave the force at the top within about 15% in Cu and Al and 35% in Mo. The single relaxation time is untested, and matters most where electrons and holes nearly cancel.", "lab check": "This method missed its lab check. Against 14 firmly measured effective charges times resistivities, nearly all in noble or simple metals, the main method had the wrong sign in 1 (sodium, whose cold cell distorted), and erred by a factor of 1.7 on average, with a wrong sign counted as tenfold. Against 14 less certain ones it had the wrong sign in 4, and the factor was 3.3. In transition metals its sign was wrong in 3 of 4. Most measurements include the direct force, and laboratories differ severalfold. We found none for Ru, Mo, Rh, Ir, W or a compound.", "host": {"formula": "Hf2Si", "structure": "CuAl2 type", "space group": "I4/mcm (140)", "a, b and c in r²SCAN, Å": [6.556, 6.556, 5.174]}, "jump": {"sites": "from the Si site to another", "length, Å": 2.59, "in units of a, b and c": [0.0, 0.0, -0.5], "its path, in r²SCAN": "With its copies this jump leads only along chains."}, "result": {"about": "K is the current's work over the whole jump, divided by the jump's length, the charge e and the current density. It's negative where the atom is pushed along the electrons' flow, towards the anode, and K over the metal's resistivity is the wind's part of this jump's effective charge Z*. The field's direct force isn't in it. An element's measured Z* combines all the jumps that carry it through the crystal, and a solute's also has the flow of vacancies around it.", "the wind's coefficient K, in µΩ·cm, for a current along the jump": {"r²SCAN": 352, "PBEsol": 340, "RPBE": 308, "LAK": 304}, "K with the Fermi level 0.05 eV lower and higher, in r²SCAN": [449, 284], "direction": "As calculated, with the current along the jump, the wind pushes it against the electrons' flow in each method, and their range is 15% of their mean. K's real sign may be the opposite, since this method often had the wrong sign against the few, uncertain measurements in transition metals. This record's doubts may reach the sign too.", "the size of its mean force at 10 MA/cm², in r²SCAN, eV/µm": 0.35, "the highest energy over the start, with no current, eV": {"r²SCAN": 1.68, "PBEsol": 1.64, "RPBE": 1.54}, "rates": {"about": "The common logarithm of (kT/h) exp(−E/kT), per second, for this jump once the vacancy is there, with the highest energy as E. The prefactor is assumed, so it may be a power of ten or two off. In our tests, larger cells changed such barriers by up to 7%, or by up to about 2.5 powers of ten at 105 °C.", "105 °C": {"r²SCAN": -9.5, "PBEsol": -9.0, "RPBE": -7.6}, "400 °C": {"r²SCAN": 0.6, "PBEsol": 0.9, "RPBE": 1.6}}}, "along the path, in r²SCAN": {"the atom's progress along the jump at each image, Å": [-0.04, 0.24, 0.57, 0.94, 1.29, 1.65, 2.01, 2.34, 2.62], "energy at each image, eV": [0.0, 0.24, 0.83, 1.43, 1.68, 1.43, 0.83, 0.24, 0.0], "K in each stretch between images, µΩ·cm": [69, 295, 452, 490, 490, 453, 295, 69], "its nearest atoms in r²SCAN, Å": {"at the start": ["1 Si at 2.54", "8 Hf at 2.78"], "at the top": ["4 Hf at 2.63"]}, "the whole defect's resistivity, µΩ·cm per at.%": {"by our script, with Ziman's formula, along the jump": {"at the start": 20.5, "at the middle image": 40.8}, "at the start, as a mean over directions": {"by that formula": 37.9, "by the program's own solver, in r²SCAN": 23.8}}}, "doubts": ["Some of these results are doubtful; see the notes after them."], "series": ["The electrons' wind on the host atoms in conductors for wiring"], "structures, in r²SCAN": {"crystal": {"primitive vectors, Å": [[0.0, 0.0, -5.1742], [3.278, -3.278, -2.5871], [-3.278, -3.278, 2.5871]], "atoms, Å": ["Hf 1.0281 -4.3061 -2.5871", "Hf -1.0281 -4.3061 0", "Hf -1.0281 -2.2499 -2.5871", "Hf 1.0281 -2.2499 -5.1742", "Si 0 0 -1.2936", "Si 0 0 -3.8807"], "supercell, in primitive vectors": [[0, 2, 2], [-2, 2, -2], [-3, 0, -2]]}, "the jump's two sites, Å": [[-0.0, -0.0, -1.2936], [-0.0, -0.0, -3.8807]], "the atom and its nearest at the start, from its first site": ["Si -0.001 0 0.036", "Si 0 0 2.577", "Hf 2.222 -1.027 -1.273", "Hf -2.222 1.028 -1.275", "Hf 1.027 2.223 -1.272", "Hf -1.027 -2.224 -1.274", "Hf -2.253 -1.029 1.304", "Hf 2.253 1.029 1.301", "Hf -1.03 2.254 1.302", "Hf 1.029 -2.254 1.303", "Hf -2.251 1.027 3.893", "Hf -1.028 -2.251 3.892", "Hf 1.028 2.251 3.894", "Hf 2.251 -1.027 3.893"], "the atom and its nearest at the top, from its first site": ["Si 0 0 -1.293", "Hf 2.396 -1.078 -1.292", "Hf -2.396 1.078 -1.295", "Hf -1.079 -2.397 -1.295", "Hf 1.079 2.396 -1.292", "Hf -2.219 -1.023 -3.844", "Hf 2.219 1.023 1.257", "Hf 1.023 -2.218 1.257", "Hf -1.023 2.219 -3.844", "Hf 1.024 -2.218 -3.844", "Hf -1.024 2.218 1.257", "Hf 2.218 1.023 -3.846", "Hf -2.218 -1.023 1.259", "Si 0 0.001 2.584", "Si -0.001 0 -5.171", "Hf -4.337 -1.05 -1.293", "Hf 4.337 1.05 -1.294", "Hf 1.051 -4.336 -1.293", "Hf -1.051 4.336 -1.294"]}, "notes_on_the_results": {"doubts": ["Our script's resistivity of the defect at rest is 59% above that of the program's own solver, so its models or its single relaxation time may not suit this case."]}, "run_times": ["r²SCAN relaxation of the perfect crystal (6 atoms): 41 s on 8 vCPUs (AMD EPYC).", "r²SCAN relaxations and nudged elastic band in the DFT code (95 atoms): 12,008 s on 16 vCPUs (Intel Xeon).", "r²SCAN single points along a jump, with their models in local orbitals, in the DFT code (95 atoms): 5,973 s on 16 vCPUs (Intel Xeon Platinum 8488C).", "PBEsol stresses of the perfect crystal, for its volume, in the DFT code (6 atoms): 52 s on 8 vCPUs (AMD EPYC).", "PBEsol single points along a jump, with their models in local orbitals, in the DFT code (95 atoms): 1,911 s on 16 vCPUs (Intel Xeon).", "RPBE stresses of the perfect crystal, for its volume, in the DFT code (6 atoms): 54 s on 8 vCPUs (AMD EPYC).", "RPBE single points along a jump, with their models in local orbitals, in the DFT code (95 atoms): 1,285 s on 16 vCPUs (AMD EPYC 9R45).", "LAK stresses of the perfect crystal, for its volume, in the DFT code (6 atoms): 79 s on 8 vCPUs (AMD EPYC).", "LAK single points along a jump, with their models in local orbitals, in the DFT code (95 atoms): 5,860 s on 16 vCPUs (Intel Xeon).", "r²SCAN residual resistivity in the DFT code (95 atoms): 278 s on 16 vCPUs (AMD EPYC)."]}